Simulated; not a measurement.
{"formula": "BaIrO3", "space_group": "Pm-3m", "property": "relaxed structure and ground state", "method": {"name": "PBE0", "program": "dft", "in_general": "The crystal is relaxed with density functional theory in a plane-wave PAW code, using PBE0, a hybrid functional with a quarter of exact exchange, with spin. DFT starts from a learned potential's guess (PET-MAD or PET-OMat) where that lies near the starting structure, and from the starting structure too where the guess goes far. A few collinear magnetic orders are tried wherever a moment survives, and the relaxation keeps the starting symmetry unless such an order lowers it. All this is at 0 K, for perfectly ordered crystals, without zero-point energy, spin–orbit coupling, a Hubbard U or long-range dispersion forces. Here r²SCAN relaxes each crystal first and searches its magnetic orders. PBE0 then relaxes it again on a coarser k-mesh, and its energy is corrected to the usual mesh by the change that r²SCAN shows between the two. In HSE06, where we tested it, that leaves an error of about 2 meV per atom in an insulator, and up to 20 in a metal. Where both functionals give a crystal no moments and a gap of over 0.15 eV, and r²SCAN shows that the coarser mesh displaces its structure, that is corrected in the same way."}, "structure": {"cell": {"a": 4.007}, "sites": [["Ba", "1a", 0, 0, 0], ["Ir", "1b", 0.5, 0.5, 0.5], ["O", "3c", 0, 0.5, 0.5]], "relaxed_in": "PBE0", "starting_structure": "a calculated one from the Materials Project", "before_relaxation": {"space_group": "Pm-3m", "cell": {"a": 4.077}, "sites": [["Ba", "1a", 0, 0, 0], ["Ir", "1b", 0.5, 0.5, 0.5], ["O", "3c", 0, 0.5, 0.5]]}}, "values": {"volume_Å3_per_atom": 12.87, "density_g_per_cm3": 9.74, "formation_energy_eV_per_atom": -1.524, "band_gap_eV": 0.0, "magnetic_order": "ferromagnetic", "net_spin_moment_μB_per_formula_unit": 1.0, "largest_atomic_spin_moment_μB": 0.47}, "notes_on_the_results": {"notes": ["Relaxed BaIrO₃: space group Pm-3m, 5 atoms in the primitive cell, 12.87 Å³ per atom, 9.74 g/cm³", "Neighbours: Ba has 12 O at 2.83 Å [BaO₁₂ cuboctahedron]. Ir has 6 O at 2.00 Å [IrO₆ octahedron]. O has 2 Ir at 2.00 Å (180° apart) and 4 Ba at 2.83 Å. The shortest Ba–Ir distance is 3.47 Å.", "Formation energy: −1.524 eV per atom, from bcc Ba (space group Im-3m), fcc Ir (space group Fm-3m) and O₂ molecules.", "Magnetism: ferromagnetic, with a net moment of 1.00 μB per formula unit (μ₀M = 0.181 T). The pairs that O bridges at over 140° are Ir–O–Ir at 4.01 Å (180°). The moments within atomic spheres, whose radii are about 0.4 of each atom's shortest bond and so grow with it, are Ir 0.47; O 0.14 and 0.09 μB. r²SCAN searched the magnetic orders from nine collinear starts, and its best with opposed spins was then relaxed in PBE0 too. In PBE0 that lies 1.1 meV per Ir above parallel spins, give or take 250 on these k-meshes, which is too little to rank them. In r²SCAN itself, the best order with opposed spins lies 3.9 meV per Ir below parallel spins.", "This state strains the crystal by up to 0.7%, which is averaged out in the structure above.", "PBE0 began from r²SCAN's result, and ran on a coarser k-mesh. r²SCAN doesn't end in one state on that mesh and on the usual one, so it can't correct the energy for that mesh, which may leave it off by up to 50 meV per atom.", "r²SCAN had relaxed the crystal to 13.05 Å³ per atom.", "Band gap (PBE0): none, so it is a metal."]}, "run_times": {"this_calculation": ["The learned potential PET-MAD, first guess at the structure, which DFT may not use (5 atoms): 11 s on 4 vCPUs (AMD EPYC).", "r²SCAN single point, 34 runs: from 3 s (5 atoms, 7×7×7 k-mesh, light settings) to 23 s (10 atoms, 648 k-points, spin-polarised) on 4 vCPUs, summing to 5.5 min.", "r²SCAN single point (10 atoms, 864 k-points, spin-polarised): 8 s on 16 vCPUs (AMD EPYC).", "r²SCAN relaxation (5 atoms, 9×9×9 k-mesh, spin-polarised, 4 steps): 12 s on 4 vCPUs (Intel Xeon).", "r²SCAN relaxation, 2 runs (10 atoms, spin-polarised): 7 s (294 k-points, 5 steps) and 12 s (864 k-points, 4 steps) on 16 vCPUs (AMD EPYC).", "r²SCAN+U single point, 18 runs: from 4 s (5 atoms, 7×7×7 k-mesh, light settings) to 9 s (5 atoms, 1,372 k-points, spin-polarised) on 4 vCPUs, summing to 1.9 min.", "r²SCAN+U single point, 2 runs (spin-polarised): 7 s (10 atoms, 864 k-points) and 9 s (20 atoms, 128 k-points, light settings) on 16 vCPUs (AMD EPYC).", "r²SCAN+U search for the lowest filling of the orbitals, 2 runs (spin-polarised, light settings): 5 s (10 atoms, 18 k-points) and 31 s (5 atoms, 54 k-points) on 4 vCPUs (Intel Xeon).", "r²SCAN+U single point (5 atoms, 7×7×7 k-mesh, spin-polarised, light settings): 3 s on 4 vCPUs (Intel Xeon).", "PBE0 single point, 5 runs: from 10 s (5 atoms, 256 k-points) to 9.0 min (10 atoms, 128 k-points, spin-polarised) on 16 vCPUs, summing to 16 min.", "PBEsol+U single point, 11 runs: from 4 s (5 atoms, 54 k-points) to 7 s (10 atoms, 18 k-points, spin-polarised) on 4 vCPUs (Intel Xeon), summing to 64 s.", "PBEsol+U search for the lowest filling of the orbitals, 2 runs (10 atoms, 18 k-points, spin-polarised, light settings): 22 to 65 s each on 4 vCPUs (Intel Xeon).", "PBE0 single point, with its SCF unconverged, 2 runs (10 atoms, 128 k-points, spin-polarised): 1.7 to 3.3 min each on 16 vCPUs (Intel Xeon).", "PBE0 relaxation, 2 runs (10 atoms, 128 k-points, spin-polarised): 4.0 min (5 steps) and 20 min (6 steps) on 16 vCPUs (AMD EPYC).", "Together these used 13 vCPU-hours."]}}